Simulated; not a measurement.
{"formula": "Ba2ZnSi2O7", "space_group": "C2/c", "property": "the electronic and static permittivities, Born charges and optical vibrations at Γ", "method": {"name": "the dielectric response, starting from the crystal as relaxed in LDA", "program": "our DFT code", "run_in": "LDA", "as_run": ["Our DFT code calculated the response to a field and the vibrations at Γ by perturbation theory in LDA, for the relaxed crystal."], "by_quantity": ["birefringence: LDA, of the electrons alone, at long wavelengths; in size", "refractive index: LDA, of the electrons alone, at long wavelengths"], "in_general": "Perturbation theory gives the electronic permittivity and, except in most magnets, the Born charges. Where it can't take the ground state's functional, another stands in. Harmonic vibrations give the ions' part. Against measurements, r²SCAN's electronic permittivity was typically 5% off (HSE06's 2%), at worst 31% high or 66% low, and the top frequency 3%. Across 120 crystals, r²SCAN's static permittivity was typically 4% off below 20, and 21% above. Our DFT code gives the electrons' response and force constants. A repeat uses VASP. Our own scripts take slopes where runs give only forces or Berry phases, impose symmetry and sum rules, find the modes, and apply Gonze and Lee's formulas."}, "notes": ["Our DFT code calculated the response to a field and the vibrations at Γ by perturbation theory in LDA, for the relaxed crystal."], "values": {"electronic_permittivity": 3.25, "static_permittivity": 9.2, "refractive_index": 1.804, "birefringence": 0.028, "lowest_optical_vibration_at_Γ_in_cm⁻¹": 71, "highest_vibration_at_Γ_without_the_longitudinal_shift_in_cm⁻¹": 984, "highest_vibration_at_Γ_with_the_longitudinal_shift_in_cm⁻¹": 1048}, "structure": {"cell": {"a": 8.319, "b": 10.534, "c": 8.329, "beta": 111.41}, "sites": [["Ba", "8f", 0.226, 0.0425, 0.4739], ["Zn", "4e", 0, 0.7412, 0.25], ["Si", "8f", 0.1147, 0.2823, 0.137], ["O", "4e", 0, 0.3363, 0.25], ["O", "8f", 0.028, 0.3552, 0.9535], ["O", "8f", 0.109, 0.1304, 0.1328], ["O", "8f", 0.1962, 0.1552, 0.7627]], "relaxed_in": "LDA", "starting_structure": "a measured one from the Crystallography Open Database"}, "notes_on_the_results": {"notes": ["Electronic permittivity ε∞, with the ions held: 3.25 along b, and from 3.20 to 3.30 in the plane of a and c, with a mean of 3.25. Well below the gap and above the vibrations, the mean gives a refractive index of 1.804, and the birefringence is 0.028.", "Born charges in e, as means over directions, with their range over an element's sites: Ba +2.70, Zn +2.00, Si +2.96, O −1.98 to −1.87.", "Static permittivity, with the ions free and the cell held: 7.63 along b, and from 9.84 to 10.1 in the plane of a and c, with a mean of 9.20. Of the 5.94 that the ions add to the mean, 1.27 comes from the vibration at 171 cm⁻¹ (kinetic energy 64% O and 21% Zn), 0.74 from that at 121 cm⁻¹ (42% Ba, 27% Zn, 20% O and 11% Si) and 0.71 from that at 193 cm⁻¹ (51% O, 23% Si and 17% Ba). The lowest vibration that adds 0.1 or more is at 91 cm⁻¹ (90% Ba), and adds 0.10. The polar vibrations' mean frequency, weighted by what each adds and taken over inverse squares, is 170 cm⁻¹.", "Optical vibrations at Γ, without the longitudinal shift, run from 71 to 984 cm⁻¹, and number 69. The lowest one's kinetic energy is 43% O, 27% Zn and 20% Ba, and the highest one's 54% O and 46% Si. With the field that a long polar wave brings, the highest frequency in any direction is 1048 cm⁻¹."]}, "run_times": {"this_calculation": ["Our DFT code, LDA DFPT Γ-point phonons, permittivity and Born charges with their ground state (24 atoms, 30 k-points, 30-point k-mesh for the density and further k-points of its own for the field's response): 51 s on 16 vCPUs (Intel Xeon)."]}}